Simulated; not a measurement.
{"formula": "Sr2CaMoO6", "space_group": "Fm-3m", "property": "Seebeck coefficient against doping and temperature", "of": {"carriers": "electrons"}, "method": {"name": "Boltzmann equation at a constant relaxation time, on r²SCAN's bands with spin–orbit coupling", "program": "The DFT code and BoltzTraP2 26.3.1", "known_error": "In our only tests with gaps over 1 eV in r²SCAN, on three oxides and TiCoSb, whose gaps reach 2.2 eV, it fell short of all 14 measured coefficients, typically by a third."}, "notes": ["BoltzTraP2 interpolated the bands from 66 k-points that symmetry leaves distinct, and misses further points near the edges by about 1 meV.", "Each mass is that of one parabolic band with as many electrons and the same conductivity or Seebeck coefficient.", "While one sign of carrier conducts, the coefficient depends on how the relaxation time changes with energy, and not on its length. The second set of values has scattering in proportion to the density of states, which in doped crystals missed measurements by more, nearly always falling short, and sometimes had the wrong sign.", "Doping only moves the Fermi level in the static crystal's bands, which is crude at 10²¹ per cm³. Phonon drag and polarons are left out, and whether the crystal can be so doped or so heated isn't calculated.", "The remaining notes are on the crystal's structure and ground state.", "A real form can lie above another if it is made at high pressure or temperature. DFT can also misrank two forms, as r²SCAN puts rutile above anatase, and hcp Co above bcc.", "The gap in r²SCAN is typically 20 to 30% too narrow, by our tests."], "caution": "Some of these results are doubtful; see the notes after them.", "structure": {"cell": {"a": 8.247}, "sites": [["Sr", "8c", 0.25, 0.25, 0.25], ["Ca", "4a", 0, 0, 0], ["Mo", "4b", 0.5, 0.5, 0.5], ["O", "24e", 0.2689, 0, 0]], "relaxed_in": "r²SCAN", "starting_structure": "a calculated one from the Materials Project"}, "values": {"net_doping_per_cm3": [1e+18, 1e+19, 1e+20, 1e+21], "seebeck_coefficient_microvolt_per_K": {"300 K": [-626, -428, -236, -86], "600 K": [-720, -522, -326, -146], "900 K": [-769, -570, -373, -182]}, "seebeck_coefficient_with_scattering_by_density_of_states_microvolt_per_K": {"300 K": [-569, -372, -184, -43], "600 K": [-660, -462, -267, -96], "900 K": [-713, -515, -318, -135]}, "conductivity_over_relaxation_time_1e18_per_ohm_m_s": {"300 K": [0.029, 0.29, 2.9, 26], "600 K": [0.026, 0.26, 2.6, 24], "900 K": [0.023, 0.23, 2.3, 22]}, "fermi_level_above_the_conduction_band_bottom_eV": {"300 K": [-0.12, -0.06, 0.0, 0.12], "600 K": [-0.3, -0.19, -0.06, 0.09], "900 K": [-0.51, -0.33, -0.15, 0.06]}, "conductivity_mass_in_electron_masses": {"300 K": [0.97, 0.97, 0.98, 1.1], "600 K": [1.1, 1.1, 1.1, 1.2], "900 K": [1.2, 1.2, 1.2, 1.3]}, "seebeck_mass_in_electron_masses": {"300 K": [2.8, 2.8, 2.8, 3.0], "600 K": [2.9, 2.9, 2.9, 3.0], "900 K": [2.8, 2.8, 2.8, 2.7]}, "highest_power_factor_over_relaxation_time_1e10_W_per_m_K2_s": {"300 K": 20, "600 K": 52, "900 K": 72}, "doping_at_that_power_factor_per_cm3": {"300 K": 4e+20, "600 K": 9e+20, "900 K": 1e+21}, "seebeck_coefficient_at_that_power_factor_microvolt_per_K": {"300 K": -129, "600 K": -152, "900 K": -182}, "gap_of_these_bands_eV": 2.45}, "ground_state": {"method": "r²SCAN", "program": "dft", "energy_above_hull_meV_per_atom": 68, "magnetic_order": "none"}, "notes_on_the_results": {"notes": ["The bands have a gap of 2.45 eV, against a gap of 2.46 eV without spin–orbit coupling.", "Within 0.3 eV of their bottom, the conduction bands have minima at X (3 valleys), at Γ (one valley, 0.17 eV higher) and at Γ (one valley, 0.28 eV higher). Valleys with a barrier of under 15 meV between them count as one.", "The highest power factor is sought among the dopings of 10¹⁷ to 10²¹ per cm³ that give the coefficient the carriers' own sign, and leave the Fermi level within 0.5 eV of the gap. At 900 K it is still rising at one of those limits.", "The remaining notes are on the crystal's structure and ground state.", "The crystal lies 68 meV per atom above another structure of this formula, a measured one (COD 1536764) in space group P2_1/c."]}, "run_times": {"this_property": ["r²SCAN+SOC single point with band energies, 2 runs (10 atoms, 4×4×4 k-mesh): 11 s (bands at 7 k-points) and 13 s (bands at 20 k-points) on 4 vCPUs (AMD EPYC).", "r²SCAN+SOC single point with band energies (10 atoms, 4×4×4 k-mesh, bands at 67 k-points): 10 s on 16 vCPUs (AMD EPYC).", "BoltzTraP2, band interpolation and Boltzmann transport (10 atoms, 12 bands, 66 irreducible k-points): 12 s on 4 vCPUs (AMD EPYC).", "BoltzTraP2, band interpolation and search for valleys (10 atoms, 12 bands, 66 irreducible k-points): 5 s on 4 vCPUs (AMD EPYC).", "Together these used 5.4 vCPU-minutes."]}}